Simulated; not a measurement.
{"formula": "PbAl2S4", "space_group": "Cccm", "property": "electronic permittivity and Born charges", "method": {"name": "HSE06 perturbation theory, with the ions held, on the structure from r²SCAN", "program": "dft", "known_error": "In our tests of HSE06 on 19 crystals without moments, the electronic permittivity was typically 2% from the measured one, and at worst 35% too low."}, "notes": ["The indices and the reflectance, at normal incidence, hold well below the gap and above the vibrations, and the polarisability is by Clausius and Mossotti's relation. A single permittivity is a mean over directions, and the single index and the reflectance follow from the mean electronic permittivity. The principal indices are listed lowest first, and the birefringence is their spread.", "Tensors have x along a and y in the plane of a and b, and a Born tensor is that of the atom at its site's listed position, with a row for each direction of the field. An element's sites are numbered in the structure's order.", "The structure's stability wasn't tested in HSE06.", "The values leave out spin–orbit coupling.", "The remaining notes are on the crystal's structure and ground state.", "A real form can lie above another if it is made at high pressure or temperature. DFT can also misrank two forms, as r²SCAN puts rutile above anatase, and hcp Co above bcc.", "The gap in r²SCAN is typically 20 to 30% too narrow, by our tests.", "With spin–orbit coupling a gap in r²SCAN is usually too narrow, so it needn't be nearer the real one than the gap without."], "structure": {"cell": {"a": 5.94, "b": 10.487, "c": 10.517}, "sites": [["Pb", "4a", 0, 0, 0.25], ["Al", "8l", 0.0011, 0.2611, 0], ["S", "8k", 0.25, 0.25, 0.1626], ["S", "8l", 0.2329, 0.912, 0]], "relaxed_in": "r²SCAN", "starting_structure": "a calculated one from the Materials Project"}, "values": {"electronic_permittivity": 5.79, "refractive_index": 2.41, "principal_refractive_indices": [2.32, 2.44, 2.454], "birefringence": 0.135, "reflectance_below_the_gap": 0.17, "electronic_polarisability_Å3_per_formula_unit": 24.0, "electronic_permittivity_tensor": [[5.38, 0, 0], [0, 6.02, 0], [0, 0, 5.95]], "born_charges_e": [{"site": "Pb", "mean": 4.02, "tensor": [[2.55, 0, 0], [0, 4.73, 0], [0, 0, 4.79]]}, {"site": "Al", "mean": 2.47, "tensor": [[3.3, -0.62, 0], [-0.02, 2.08, 0], [0, 0, 2.04]]}, {"site": "S1", "mean": -2.23, "tensor": [[-2.31, -0.6, 0], [-0.79, -2.15, 0], [0, 0, -2.24]]}, {"site": "S2", "mean": -2.25, "tensor": [[-2.27, 0.52, 0], [0.3, -2.3, 0], [0, 0, -2.19]]}]}, "ground_state": {"method": "r²SCAN", "program": "dft", "energy_above_hull_meV_per_atom": 12, "magnetic_order": "none"}, "notes_on_the_results": {"notes": ["The remaining notes are on the crystal's structure and ground state.", "The crystal lies 12 meV per atom above another structure of this formula, one built by analogy with a form of SrAl₂S₄, in space group Fddd."]}, "run_times": {"this_property": ["HSE06 single point (14 atoms, 12 k-points): 13 s on 16 vCPUs (AMD EPYC).", "HSE06 DFPT permittivity and Born charges with their ground state (14 atoms, 12 k-points, further k-points of its own for the field's response): 79 s on 16 vCPUs (AMD EPYC).", "Together these used 25 vCPU-minutes."]}}